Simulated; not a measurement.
{"formula": "Zn3As2", "space_group": "P4_2/nmc", "property": "the gap in a hybrid whose share of exact exchange follows the crystal's screening", "method": {"name": "a dielectric-dependent hybrid, starting from the crystal as relaxed in r²SCAN", "program": "dft", "run_in": "DD-r²SCANH", "by_quantity": ["band gap: DD-r²SCANH; without spin–orbit coupling, which may invert its bands"], "in_general": "DD-r²SCANH is r²SCAN with a share 1/ε∞ of exact exchange at every range. Elements beyond Ni bring spin–orbit coupling, except beside some lanthanides. Zero-point motion, narrowing wide gaps by up to 1 eV, is omitted. Allowing for both, over 39 solids (Riemelmoser et al., 2026, Nat. Commun. 17, 8323) its mean error was 0.1 eV for gaps under 4.5 eV and 0.4 above. HSE06 rivals it only below 2 eV. The DFT code gives the permittivity and the levels, and our own scripts find the band edges among them.", "caveats": ["This hybrid has no fitted number, but its authors chose r²SCAN as its base by agreement with measured band gaps, and this crystal may have been among those compared."]}, "notes": ["The DFT code calculated the crystal as relaxed in r²SCAN, with no atom moved, in the dielectric-dependent hybrid DD-r²SCANH, which here is r²SCAN with 6.8% exact exchange at every range."], "caution": "Some of these results are doubtful; see the notes after them.", "structure": {"origin_choice": 2, "cell": {"a": 8.316, "c": 11.736}, "sites": [["Zn", "8g", 0.25, 0.0302, 0.136], ["Zn", "8g", 0.25, 0.5029, 0.3951], ["Zn", "8g", 0.25, 0.5285, 0.8607], ["As", "4c", 0.75, 0.25, 0.0022], ["As", "4d", 0.25, 0.25, 0.4962], ["As", "8f", 0.002, 0.998, 0.25]], "relaxed_in": "r²SCAN", "starting_structure": "a calculated one from the Materials Project"}, "values": {"band_gap_by_DD-r²SCANH_in_eV": null, "excess_of_the_least_direct_gap_over_the_band_gap_by_DD-r²SCANH_in_eV": null, "electronic_permittivity_by_r²SCAN": 14.69}, "notes_on_the_results": {"notes": ["That share is the inverse of the electronic permittivity, which by perturbation theory in r²SCAN is 14.7, the mean of the principal values 14.6, 14.6 and 14.8.", "Band gap in DD-r²SCANH, without spin–orbit coupling: 0.55 eV, direct, at Γ.", "The gap with the coupling isn't given. The coupling leaves r²SCAN with a gap of only 0.13 eV, so this calculation can't rule out that it inverts the bands, which this hybrid would misjudge."]}, "run_times": {"this_calculation": ["r²SCAN DFPT permittivity and Born charges with their ground state, 2 runs (40 atoms): 23 min (245 k-points, 1,440-point k-mesh for the field's response in a reduced basis) and 26 min (64 k-points, 240-point k-mesh for the field's response in a reduced basis) on 32 vCPUs (AMD EPYC).", "r²SCAN-based global hybrid single point (40 atoms, 8 k-points): 1.8 min on 32 vCPUs (Intel Xeon).", "r²SCAN-based global hybrid single point with band energies (40 atoms, 8 k-points, bands at 3 k-points): 3.5 min on 32 vCPUs (Intel Xeon).", "r²SCAN+SOC single point with band energies (40 atoms, 3×3×3 k-mesh, with a search for the band edges over many further k-points): 65 min on 16 vCPUs (AMD EPYC).", "Together these used 47 vCPU-hours."]}}